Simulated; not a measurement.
{"formula": "Hf5VN6", "space_group": "C2/m", "property": "orbital make-up of the electronic states", "method": {"name": "r²SCAN, with Löwdin's projections of the states", "program": "our DFT code", "known_error": "In our tests on 61 crystals, our DFT code and VASP agreed within 0.05 eV on a centre and 1 point on a share nine times in ten, but another choice of orbitals often changes a share by 10 to 60% of itself, and typically moves a centre by 0.1 eV, or by 0.3 for an early metal's d and 0.7 for a metal's p."}, "notes": ["Our DFT code projects the states on free atoms' orbitals, made orthogonal by Löwdin's method, and our own script averages over energy, so counts and shares are approximate.", "A shell's centre is the mean energy of the middle 80% of its filled states, over all its element's atoms, and its marks are the means around their 10% and 90% points. Its count includes its share of the bonds, so a formally empty shell has one too.", "What a shell has below the lowest energy that is counted, as in the 2s bands of N, O and F, is left out, so its count can be short.", "Energies are from the Fermi level, and states are counted down to −12 eV. A shell may have gaps between its marks, so its centre is a mean and needn't be a level. Weight in a distant band can pull a mark far out, and the centre too.", "Densities of states are of both spins, and are converged to about 5%, except beside narrow peaks and in dips. Those at the Fermi level are averaged over about 0.1 eV, so beside a steep edge they take in its tail.", "The rest of the states lies in shells that aren't named, such as most elements' outer s, or in no orbital, as between the atoms. Most metals' empty p shells aren't projected on, so their neighbours' counts and shares take in part of that weight.", "These states are calculated without spin–orbit coupling, which would split Hf 5d.", "The remaining notes are on the crystal's structure and ground state.", "r²SCAN can give a metal moments that are too large, or that the real one lacks, and can choose the wrong order."], "structure": {"cell": {"a": 5.498, "b": 9.536, "c": 5.49, "beta": 109.44}, "sites": [["Hf", "2a", 0, 0, 0], ["Hf", "4g", 0, 0.3386, 0], ["Hf", "4h", 0, 0.1654, 0.5], ["V", "2d", 0, 0.5, 0.5], ["N", "4i", 0.2504, 0, 0.7459], ["N", "8j", 0.2505, 0.1664, 0.2497]], "relaxed_in": "r²SCAN", "starting_structure": "a calculated one from the Alexandria database"}, "values": {"filled_shells": {"Hf 5d": {"electrons_per_atom": 2.4, "centre_eV": -4.92, "lower_mark_eV": -7.6, "upper_mark_eV": -0.6}, "V 3d": {"electrons_per_atom": 3.6, "centre_eV": -2.56, "lower_mark_eV": -6.0, "upper_mark_eV": -0.5}, "N 2p": {"electrons_per_atom": 4.2, "centre_eV": -5.77, "lower_mark_eV": -7.6, "upper_mark_eV": -3.9}}, "states_at_the_fermi_level_per_eV_per_atom": 0.34, "mean_states_per_eV_per_atom_in_ranges_from_the_fermi_level": {"−1.5 to 0 eV": 0.25, "−0.3 to 0 eV": 0.26, "0 to 0.3 eV": 0.31, "0 to 1.5 eV": 0.34}, "shares_at_the_fermi_level_percent": {"Hf 5d": 64, "N 2p": 17, "V 3d": 16, "the rest": 3}, "states_at_the_fermi_level_per_eV_per_atom_of_its_element": {"Hf 5d": 0.52, "V 3d": 0.65, "N 2p": 0.11}}, "ground_state": {"method": "r²SCAN", "program": "our DFT code", "energy_above_hull_meV_per_atom": 35, "magnetic_order": "antiferromagnetic"}, "notes_on_the_results": {"notes": ["Within 1.5 eV of the Fermi level the density of states, per eV and atom and averaged over about 0.1 eV, is highest (0.55) at the upper end of that range. Within 1.5 eV of the Fermi level it is lowest (0.10) at −1.25 eV."]}, "run_times": {"this_property": ["Our DFT code, r²SCAN single point with density of states (48 atoms, 5×5×5 k-mesh, 10×10×10 k-mesh for the density of states, spin-polarised): 14 min on 16 vCPUs (AMD EPYC)."]}}